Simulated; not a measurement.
{"formula": "TlBSe3", "space_group": "Cc", "property": "Raman spectrum", "method": {"name": "harmonic modes at Γ, from force constants, Born charges and Raman tensors by perturbation theory in r²SCAN, with Placzek's formula for a powder's areas at 532 nm and 300 K, off resonance", "program": "The DFT code, with our own scripts for the modes, their symmetries and their areas", "known_error": "In our tests on 40 insulators, half of 110 measured Raman lines were met within 1.4%, and nine in ten within 7%; the line of largest area was the one that is measured strongest in 8 of 10 crystals (whose spectra we took from memory), and no efficiency was set against a measured one."}, "notes": ["Strongest means of largest area. Widths aren't calculated, and a narrow line may stand taller.", "Only a few kinds of bond are examined in naming a mode's motion, so it may also stretch others.", "Polar modes are given at their transverse frequencies, with only the Raman area that is scattered within about 15 cm⁻¹ of those. Their longitudinal and oblique waves scatter at other frequencies, and are left out of the lines, the total and the shares.", "The vibrations are calculated without spin–orbit coupling, which can shift them with such heavy atoms.", "Stability away from Γ wasn't calculated."], "caution": "Some of these results are doubtful; see the notes after them.", "structure": {"cell": {"a": 7.366, "b": 12.324, "c": 6.207, "beta": 116.77}, "sites": [["Tl", "4a", 0, 0.169, 0], ["B", "4a", 0.0341, 0.4774, 0.5981], ["Se", "4a", 0.208, 0.4481, 0.9583], ["Se", "4a", 0.2748, 0.066, 0.5415], ["Se", "4a", 0.4214, 0.1643, 0.9096]], "relaxed_in": "r²SCAN", "starting_structure": "a measured one from the Crystallography Open Database"}, "values": {"lines_allowed_by_symmetry": 27, "strongest_line_cm-1": 263, "strongest_line_percent_of_area": 61, "strongest_line_efficiency_1e-9_per_cm_per_sr": 6300, "total_efficiency_1e-9_per_cm_per_sr": 10000, "lines": [{"frequency_cm-1": 26, "symmetry": "A″", "area_percent_of_strongest": null, "kinetic_energy_and_motion": "Tl 74%, Se 24%"}, {"frequency_cm-1": 29, "symmetry": "A″", "area_percent_of_strongest": null, "kinetic_energy_and_motion": "Tl 61%, Se 39%"}, {"frequency_cm-1": 30, "symmetry": "A′", "area_percent_of_strongest": null, "kinetic_energy_and_motion": "Tl 97%"}, {"frequency_cm-1": 38, "symmetry": "A′", "area_percent_of_strongest": null, "kinetic_energy_and_motion": "Tl 54%, Se 44%"}, {"frequency_cm-1": 38, "symmetry": "A″", "area_percent_of_strongest": null, "kinetic_energy_and_motion": "Se 80%, Tl 20%"}, {"frequency_cm-1": 41, "symmetry": "A″", "area_percent_of_strongest": null, "kinetic_energy_and_motion": "Tl 92%"}, {"frequency_cm-1": 47, "symmetry": "A′", "area_percent_of_strongest": null, "kinetic_energy_and_motion": "Tl 54%, Se 45%"}, {"frequency_cm-1": 76, "symmetry": "A″", "area_percent_of_strongest": 11, "kinetic_energy_and_motion": "Se 91%"}, {"frequency_cm-1": 79, "symmetry": "A′", "area_percent_of_strongest": 2, "kinetic_energy_and_motion": "Se 97%"}, {"frequency_cm-1": 97, "symmetry": "A′", "area_percent_of_strongest": 8, "kinetic_energy_and_motion": "Se 97%"}, {"frequency_cm-1": 128, "symmetry": "A″", "area_percent_of_strongest": 5, "kinetic_energy_and_motion": "Se 100%"}, {"frequency_cm-1": 137, "symmetry": "A′", "area_percent_of_strongest": 3, "kinetic_energy_and_motion": "Se 97%"}, {"frequency_cm-1": 141, "symmetry": "A′", "area_percent_of_strongest": 1, "kinetic_energy_and_motion": "Se 98%"}, {"frequency_cm-1": 144, "symmetry": "A″", "area_percent_of_strongest": "<1", "kinetic_energy_and_motion": "Se 98%"}, {"frequency_cm-1": 151, "symmetry": "A″", "area_percent_of_strongest": 1, "kinetic_energy_and_motion": "Se 95%"}, {"frequency_cm-1": 185, "symmetry": "A′", "area_percent_of_strongest": 6, "kinetic_energy_and_motion": "Se 98%"}, {"frequency_cm-1": 202, "symmetry": "A″", "area_percent_of_strongest": 1, "kinetic_energy_and_motion": "Se 98%"}, {"frequency_cm-1": 227, "symmetry": "A′", "area_percent_of_strongest": 2, "kinetic_energy_and_motion": "Se 100%"}, {"frequency_cm-1": 232, "symmetry": "A″", "area_percent_of_strongest": "<1", "kinetic_energy_and_motion": "Se 100%"}, {"frequency_cm-1": 263, "symmetry": "A′", "area_percent_of_strongest": 100, "kinetic_energy_and_motion": "Se 100%"}, {"frequency_cm-1": 274, "symmetry": "A″", "area_percent_of_strongest": 5, "kinetic_energy_and_motion": "Se 100%"}, {"frequency_cm-1": 545, "symmetry": "A″", "area_percent_of_strongest": "<1", "kinetic_energy_and_motion": "B 94%; stretches B–Se"}, {"frequency_cm-1": 552, "symmetry": "A′", "area_percent_of_strongest": "<1", "kinetic_energy_and_motion": "B 94%; stretches B–Se"}, {"frequency_cm-1": 565, "symmetry": "A′", "area_percent_of_strongest": 2, "kinetic_energy_and_motion": "B 93%; stretches B–Se"}, {"frequency_cm-1": 579, "symmetry": "A″", "area_percent_of_strongest": 2, "kinetic_energy_and_motion": "B 93%; stretches B–Se"}, {"frequency_cm-1": 642, "symmetry": "A′", "area_percent_of_strongest": 10, "kinetic_energy_and_motion": "B 94%; stretches B–Se"}, {"frequency_cm-1": 660, "symmetry": "A″", "area_percent_of_strongest": 1, "kinetic_energy_and_motion": "B 98%; stretches B–Se"}], "optical_modes_by_where_symmetry_allows_them": {"Raman and infrared": "13A′ + 14A″"}, "mean_electronic_permittivity": 7.19}, "ground_state": {"method": "r²SCAN", "program": "dft", "energy_above_hull_meV_per_atom": 5, "magnetic_order": "none"}, "notes_on_the_results": {"notes": ["Its lines under 50 cm⁻¹ aren't counted among the strongest, in the shares or in the efficiencies. They lie close to the laser's own line, and their areas go nearly as the inverse square of an unsure frequency. As calculated, and in percent of the strongest line above 50 cm⁻¹, those areas are 20 at 26, 22 at 29, 66 at 30, 7 at 38, 4 at 38, 11 at 41 and 4 at 47 cm⁻¹.", "In the vibration at 263 cm⁻¹, with the largest move of an atom taken as 0.1 Å, the first-order changes of length include −0.01 to +0.02 Å for B–Se (2.05 to 2.09 Å long, and changing most at 2.05) and +0.19 Å for Se–Se (2.37 Å long).", "For the three strongest lines above 50 cm⁻¹, the sites with at least 15% of the kinetic energy are: Se2 (52%) and Se3 (46%) in the A′ line at 263 cm⁻¹; Se2 (61%) and Se3 (15%) in the A″ line at 76 cm⁻¹; B (94%) in the A′ line at 642 cm⁻¹. An element's sites are numbered in the structure's order.", "With a least direct gap of only 1.67 eV in r²SCAN, the Raman strengths are rough, and in our test a gap of 1.2 eV gave ZnO the wrong strongest line. They grow fast as a gap narrows, so any error in the gap shows in them, and a laser of 2.33 eV that is near the real gap, or above it, gives other strengths, by resonance.", "The remaining notes are on the crystal's structure and ground state.", "An estimate puts this formula's other structure higher. It rests on a stored DFT result in the DFT code's r²SCAN+rVV10, shifted by a fit to the scale of the DFT code's r²SCAN. Only the shift depends on a structure that a learned potential relaxed.", "Without spin–orbit coupling, a narrow gap in r²SCAN of a compound of Sb, Te, Hg or Tl can be too wide as well as too narrow."]}, "run_times": {"this_property": ["r²SCAN DFPT Γ-point phonons, permittivity and Born charges with their ground state (10 atoms, 60 k-points, further k-points of its own for the field's response): 66 s on 16 vCPUs (AMD EPYC).", "r²SCAN DFPT Γ-point phonons with their ground state (10 atoms, 252 k-points): 75 s on 16 vCPUs (AMD EPYC).", "r²SCAN DFPT Raman tensors and χ⁽²⁾ with their ground state (10 atoms, 4×4×4 k-mesh, 150-point k-mesh for the density and further k-points of its own for the field's response): 6.0 min on 16 vCPUs (Intel Xeon).", "Together these used 2.2 vCPU-hours."]}}